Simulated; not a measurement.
{"material": "amorphous Y₄₃Al₃₅Si₁₂La₁₀ oxide", "family": "silicate, aluminate and oxynitride glasses", "design": {"Al": 35, "Mg": 0, "Sr": 0, "La": 10, "Y": 43, "Sc": 0, "Ta": 0, "Ti": 0, "nitrogen": 0}, "nominal_atomic_percent": {"Y": 16.8, "Al": 13.67, "Si": 4.69, "La": 3.91, "O": 60.94}, "method": "A learned potential (a NEP fitted to r²SCAN) cooled 16 melts of about 401 atoms from 3406 K at 7 K/ps in LAMMPS. Anions were kept from pairing in the melts, and any percentage of N in the name is of the anions. The densities and neighbours are the potential's, at 300 K, over the 16 that stayed amorphous. The mean coordination counts the anions around a cation, which lie within 2.4 Å of Al, 3.2 Å of La, 2.1 Å of Si and 3 Å of Y. The neighbours are counted in the same way. The rest are means over small cells, which the potential quenched faster. r²SCAN in the DFT code relaxed the atoms without spin, in a cell whose volume the potential had set, and HSE06 was run on the result. A gap lies between a cell's highest filled and lowest empty levels at Γ, so tail and defect states count. The formation energy is from the elements' crystals and O₂ and N₂ molecules, with no correction. The quench is many orders of magnitude faster than any real melt's, and the glass has no hydrogen or pores, so a deposited film may be denser or lighter. This composition may crystallise or unmix when it is really melted.", "check_against_measurements": {"summary": "This method's density was compared with 56 measurements on bulk silicate, aluminate and oxynitride glasses, of which 23 were new after the potential's last refit. It was 4% low on average and 11% low at worst, in the only glass with Ta, and a change between two glasses was off by 3.7% (root mean square). Only one glass had Ti, and every one with nitrogen also had Mg, Sr, Sc, Y or La. The number density is the same quantity over the known mean mass, so it has the same errors. No deposited film was compared, and nor was any gap, formation energy or coordination number.", "properties": {"density": {"bar": "met", "least_change_taken_as_resolved": "8%"}, "number density": {"bar": "met", "least_change_taken_as_resolved": "8%"}}}, "density_g_per_cm3": {"mean": 4.324, "standard_error": 0.006}, "atoms_per_nm3": {"mean": 74.154, "standard_error": 0.103}, "mean_coordination": {"mean": 5.512, "standard_error": 0.014}, "formation_energy_ev_per_atom": {"mean": -3.454, "standard_error": 0.003}, "r2scan_gap_ev": {"mean": 4.323, "standard_error": 0.096}, "hse06_gap_ev": {"mean": 5.356, "standard_error": 0.104}, "each_glass_density_g_per_cm3": [4.35, 4.288, 4.313, 4.35, 4.341, 4.327, 4.318, 4.304, 4.289, 4.371, 4.323, 4.308, 4.347, 4.304, 4.344, 4.31], "neighbours": {"Al": {"O": {"number": 4.211, "distance_angstrom": 1.797}}, "La": {"O": {"number": 7.386, "distance_angstrom": 2.585}}, "Si": {"O": {"number": 4.0, "distance_angstrom": 1.64}}, "Y": {"O": {"number": 6.556, "distance_angstrom": 2.364}}}, "small_cells": {"asked": 6, "relaxed": 6, "with_hse06": 6, "whose_relaxation_ended_early": 0, "with_crystalline_order": 0}, "run_times": ["a learned potential's quench at 7 K/ps in LAMMPS, 4 melts to a run, 4 runs (399 to 402 atoms): 4,035 to 4,088 s each on 4 vCPUs (AMD EPYC).", "a learned potential's quench of 6 small cells in LAMMPS (82 atoms): 194 s on 4 vCPUs (AMD EPYC).", "r²SCAN relaxation, 6 runs (79 to 82 atoms): 37 to 96 s each on 16 vCPUs (AMD EPYC).", "r²SCAN single point, 6 runs (79 to 82 atoms): 10 to 28 s each on 16 vCPUs (AMD EPYC, Intel Xeon).", "HSE06 single point, 6 runs (79 to 82 atoms): 23 to 27 s each on 16 vCPUs (AMD EPYC, Intel Xeon)."]}